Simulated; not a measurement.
{"formula": "Mg2Rh4InSn", "space_group": "P4/mmm", "property": "relaxed structure and formation energy", "method": {"name": "r²SCAN", "program": "dft", "known_error": "On alloys and other crystals with few anions or none in our tests, it missed measured formation enthalpies by 0.05 eV per atom and volumes by 1.5% on average. Its competing phases and elements may have used any of our builds. Put on one zero, their energies agreed within 0.13 meV per atom in nine of ten, but about one magnetic run in fifty ended in another state."}, "notes": ["A learned potential took the relaxation's first steps, and DFT finished it. No distortion of lower symmetry was looked for, except any that an order of spins or orbitals brings, so the crystal may be unstable against one.", "The values with spin–orbit coupling rest on a further run, with no atom moved. All the others leave it out.", "The hull is built from a list of measured and predicted phases of these elements, in the same method. Most of those were relaxed by a learned potential and then loosely by DFT, which in a few left the potential's cell as it was.", "In our tests the cohesive energies of 22 transition metals missed by 0.4 eV per atom on average, and a compound carries its elements' errors in proportion.", "The states at the Fermi level are averaged over about 0.1 eV.", "A label such as Mg1 counts that element's sites, in the structure's order.", "Our list of phases has no other structure of this formula, so none was compared.", "r²SCAN puts grey tin, the reference for Sn, about 0.1 eV per atom too far below white tin, the metal (against the real difference in Mehl et al., arXiv:2010.07168). So a metal's formation energy can be about 0.1 eV too high for each Sn atom, as our fit to measured intermetallics also finds, with a wide scatter. That changes its energy above the hull only where elemental Sn is a competing phase."], "structure": {"cell": {"a": 4.444, "c": 6.287}, "sites": [["Mg", "1a", 0, 0, 0], ["Mg", "1d", 0.5, 0.5, 0.5], ["Rh", "4i", 0, 0.5, 0.2461], ["In", "1b", 0, 0, 0.5], ["Sn", "1c", 0.5, 0.5, 0]], "relaxed_in": "r²SCAN", "before_relaxation": {"source": "a calculated one from the Open Quantum Materials Database", "space_group": "P4/mmm", "cell": {"a": 4.481, "c": 6.335}, "sites": [["Mg", "1a", 0, 0, 0], ["Mg", "1d", 0.5, 0.5, 0.5], ["Rh", "4i", 0, 0.5, 0.2461], ["In", "1b", 0, 0, 0.5], ["Sn", "1c", 0.5, 0.5, 0]]}}, "values": {"formation_energy_eV_per_atom": -0.661, "energy_above_hull_meV_per_atom": 0, "cohesive_energy_eV_per_atom": 4.52, "band_gap_eV": 0.0, "states_at_fermi_level_per_eV_per_atom": 0.19, "unenhanced_sommerfeld_coefficient_mJ_per_K2_per_mol_of_atoms": 0.44, "density_g_per_cm3": 9.28, "volume_Å3_per_atom": 15.52, "magnetic_order": "none", "formation_energy_with_spin_orbit_eV_per_atom": -0.658, "band_gap_with_spin_orbit_eV": 0.0, "states_at_fermi_level_with_spin_orbit_per_eV_per_atom": 0.18, "dimensions_of_bonding": 3, "is_polar": false, "nearest_neighbours_Å": {"Mg–Rh": 2.71, "Rh–Sn": 2.71, "Rh–In": 2.74}, "neighbours": {"Mg1": "8 Rh at 2.71 Å, 4 Sn at 3.14 Å and 2 In at 3.14 Å", "Mg2": "8 Rh at 2.74 Å, 4 In at 3.14 Å and 2 Sn at 3.14 Å", "Rh": "4 Mg (2 at 2.71 and 2 at 2.74 Å), 2 Sn at 2.71 Å, 2 In at 2.74 Å and 6 Rh (1 at 3.09, 4 at 3.14 and 1 at 3.19 Å)", "In": "8 Rh at 2.74 Å and 6 Mg at 3.14 Å", "Sn": "8 Rh at 2.71 Å and 6 Mg at 3.14 Å"}, "lowest_mixture_of_other_formulas": [{"formula": "MgRh3In2", "space_group": "P-3m1", "share_of_atoms": 0.375, "formation_energy_eV_per_atom": -0.603, "structure_is_by_analogy": true}, {"formula": "Mg2Rh3Sn", "space_group": "P-3m1", "share_of_atoms": 0.375, "formation_energy_eV_per_atom": -0.664, "structure_is_from": "OQMD"}, {"formula": "MgRh2Sn", "space_group": "Fm-3m", "share_of_atoms": 0.25, "formation_energy_eV_per_atom": -0.668, "structure_is_from": "the Materials Project"}], "energy_above_that_mixture_meV_per_atom": -18}, "notes_on_the_results": {"notes": ["The formation energy is relative to hcp Mg, fcc Rh, tetragonal In and grey Sn.", "The relaxed crystal is itself among the listed phases, one from OQMD.", "No lower state came from starting with parallel spins."]}, "run_times": {"relaxation_and_ground_state": ["The learned potential PET-MAD, first guess at the structure, which DFT may not use (8 atoms): 10 s on 4 vCPUs (AMD EPYC).", "r²SCAN single point, 5 runs (8 atoms): from 7 s (256 k-points, light settings) to 15 s (720 k-points) on 4 vCPUs (AMD EPYC), summing to 56 s.", "r²SCAN relaxation (8 atoms, 294 k-points, 4 steps): 12 s on 4 vCPUs (AMD EPYC).", "r²SCAN single point with band energies (8 atoms, 392 k-points, bands at 186 k-points): 12 s on 4 vCPUs (Intel Xeon).", "r²SCAN single point with density of states (8 atoms, 245 k-points, 1,960-point k-mesh for the density of states): 13 s on 4 vCPUs (AMD EPYC).", "r²SCAN+SOC single point with density of states (8 atoms, 245 k-points, 1,960-point k-mesh for the density of states): 24 s on 16 vCPUs (AMD EPYC).", "Together these used 13 vCPU-minutes."]}}